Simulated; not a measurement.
{"formula": "Li3Pu2Br8", "space_group": "P-1", "property": "magnetic ground state among collinear orders", "method": {"name": "r²SCAN+rVV10", "program": "dft", "known_error": "On compounds of Ce, Yb and the actinides in our tests, it told rightly whether a magnet has a net moment or is an antiferromagnet in 29 of 41, and gave moments to 30 of 43 that have no magnetic order."}, "notes": ["The moments are spins alone, and a site's is that within a sphere whose radius is about 0.4 of its atom's shortest bond.", "The values with spin–orbit coupling rest on a further run, with no atom moved and the spins started along c. All the others leave it out. A small change in an actinide's spin doesn't show that the coupling matters little.", "A partly filled 5f shell has several states in r²SCAN, and a calculation can end in one that is up to 0.1 eV per atom above the lowest, with another gap and another ranking of the magnetic orders. An order of the 5f electrons can distort a crystal far more here than it really does: in our tests it strained a cubic one by 3.5%. In our tests, r²SCAN put plutonium's dihalides, Pu₂Cl₅ and Pu₂Br₅ 50 to 150 meV per atom below mixtures of the metal and the trihalide. That is doubtful, since a study of the phase diagram of Pu and PuCl₃ found no lower chloride (Los Alamos report LADC-5728).", "The moments on plutonium are the spins alone, without the orbital moment, which opposes the spin and is usually as large or larger. The real moments on plutonium, and their order, may be quite different, or they may vanish. With five 5f electrons plutonium's real moment is about 1 μB at most, and with six it is zero, so a larger spin here doesn't mean a larger real moment.", "r²SCAN puts the filled 5f levels of plutonium too high and the empty ones too low, so the real gap may be much wider than r²SCAN's, as it was by 1.5 to 2 eV in our tests of three dioxides.", "With spin–orbit coupling a gap in r²SCAN+rVV10 is usually too narrow, so it needn't be nearer the real one than the gap without."], "caution": "Some of these results are doubtful; see the notes after them.", "values": {"magnetic_order": "ferromagnetic", "kind_of_order_is_decided_in_this_method": false, "net_moment_μB_per_formula_unit": 11.0, "magnetisation_T": 0.35, "site_moments_μB": {"Pu": 5.17}, "with_spin_orbit": {"sizes_of_spin_moments_μB": {"Pu": 5.01}, "net_spin_moment_μB_per_formula_unit": 10.72}, "without_it_on_the_same_k_points": {"sizes_of_spin_moments_μB": {"Pu": 5.17}, "net_spin_moment_μB_per_formula_unit": 11.0}, "list_of_orders_from_another_structure_or_filling": [{"order": "spins opposed in half of the Pu–Pu pairs at 4.67 Å, none at 6.71 Å and none at 6.78 Å", "energy_meV_per_magnetic_atom": -18.4}, {"order": "spins opposed in half of the Pu–Pu pairs at 4.67 Å, all at 6.71 Å and none at 6.78 Å", "energy_meV_per_magnetic_atom": -18.2}, {"order": "spins opposed in half of the Pu–Pu pairs at 4.67 Å, none at 6.71 Å and all at 6.78 Å", "energy_meV_per_magnetic_atom": -18.1}, {"order": "spins opposed in half of the Pu–Pu pairs at 4.67 Å, all at 6.71 Å and all at 6.78 Å", "energy_meV_per_magnetic_atom": -18.0}, {"order": "spins opposed in all of the Pu–Pu pairs at 4.67 Å, none at 6.71 Å and none at 6.78 Å", "energy_meV_per_magnetic_atom": -5.9}, {"order": "parallel spins", "energy_meV_per_magnetic_atom": 0}]}, "structure": {"cell": {"a": 6.801, "b": 7.749, "c": 8.141, "alpha": 116.48, "beta": 106.25, "gamma": 90.46}, "sites": [["Li", "1a", 0, 0, 0], ["Li", "2i", 0.4966, 0.255, 0.9936], ["Pu", "2i", 0.1863, 0.7388, 0.4879], ["Br", "2i", 0.0851, 0.6425, 0.7739], ["Br", "2i", 0.0898, 0.1208, 0.7646], ["Br", "2i", 0.4078, 0.0964, 0.2139], ["Br", "2i", 0.4322, 0.6014, 0.231]], "relaxed_in": "r²SCAN+rVV10", "starting_structure": "a calculated one from the Alexandria database"}, "ground_state": {"method": "r²SCAN+rVV10", "program": "dft", "energy_above_hull_meV_per_atom": 51}, "notes_on_the_results": {"notes": ["By their coarse meshes of k-points, the list's energies can be several meV off.", "The runs in the list of orders had another structure, spin state or filling of the orbitals than the ground state, so their energies don't measure the coupling of its spins.", "The crystal's relaxation began in space group C2/m with 13 atoms in the primitive cell, and didn't keep that symmetry.", "The magnetic order is undecided, since the lowest states are too close to rank with confidence. One of them has opposed spins and no net moment, and the values are for another.", "This is the lowest state found from 12 collinear starts. The list's distances and energies, per Pu, are from rougher runs with fewer k-points, on the structure to which parallel spins first relaxed. With the two compared states relaxed and with the full k-points, the best other state lies 0.9 meV per Pu higher. The list leaves out further states, from −5.8 up.", "Parallel spins gain 26 meV per Pu by a distortion that changes the crystal's symmetry, to which an opposed order led, and the comparison allows for that. Much of that gain may come from another filling of the f orbitals, and not from the atoms' moves."]}}